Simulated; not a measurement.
{"formula": "NiPt4Ga", "space_group": "Cmmm", "property": "magnetic moments under pressure", "method": {"name": "r²SCAN, from cells of slightly less and more volume with the shape and atoms relaxed, at 0 K", "program": "dft", "known_error": "In our tests of r²SCAN on three strongly magnetic metals, the net moment's fall with pressure was within 12% of the measured one in two of them, but three times too small in YFe₂, and in 29 crystals whose d ln m/d ln V was 1 or more, another meta-GGA found no magnetic order in half, and typically differed by a factor of two in the rest."}, "notes": ["The values leave out spin–orbit coupling.", "The remaining notes are on the crystal's structure and ground state.", "r²SCAN can give a metal moments that are too large, or that the real one lacks, and can choose the wrong order."], "values": {"log_moment_slope_with_log_volume": 0.82, "hydrostatic_bulk_modulus_GPa": 238}, "structure": {"cell": {"a": 3.931, "b": 11.161, "c": 3.9}, "sites": [["Ni", "2a", 0, 0, 0], ["Pt", "4i", 0, 0.3429, 0], ["Pt", "4j", 0, 0.1562, 0.5], ["Ga", "2c", 0.5, 0, 0.5]], "relaxed_in": "r²SCAN", "starting_structure": "a calculated one from the Alexandria database"}, "ground_state": {"method": "r²SCAN", "program": "dft", "energy_above_hull_meV_per_atom": 1, "magnetic_order": "ferromagnetic"}, "notes_on_the_results": {"notes": ["With 2% less and more volume (steps of 0.02 in ln V), and the shape and atoms relaxed, in the same magnetic order, the pressure changes by +5.00 and −4.50 GPa, which is a bulk modulus of 238 GPa. Each 1% of volume changes a by 0.32%, b by 0.38% and c by 0.30%.", "The integral of the spin density's size, which is 0.28 μB per atom, changes by −1.73% when squeezed and by +1.56% when stretched, so d ln m/d ln V is 0.82. The net moment changes by −0.019 and +0.017 μB per formula unit."]}, "run_times": {"this_property": ["r²SCAN relaxation in a fixed cell, 6 runs (6 atoms, 972 k-points, spin-polarised): from 12 s (1 step) to 20 s (3 steps) on 16 vCPUs (AMD EPYC), summing to 96 s."]}}